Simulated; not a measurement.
{"what": "The passage of one Ti atom through monolayer 1H-TaS₂ with no defect.", "series": ["Metals through monolayer 1H-TaS₂ with no defect (the metal changes)", "Ti through openings in monolayer 1H-TaS₂ (the opening changes)", "Ti through sheets with no defect (the sheet changes)"], "method": "Plane-wave PAW DFT in our DFT code, with a smooth cutoff about 360 eV, Gaussian smearing of 0.1 eV, a dipole correction and a search for lower electronic states at each minimum and top. Structures, and every value that names no other method, are from rev-vdW-DF2 on a shifted 2×2 k-mesh, at its own lattice constant. The values of r²SCAN+rVV10, RPBE are single points at those structures, and not their own minima or saddles. RPBE has no dispersion. In our tests r²SCAN+rVV10 made cells of this sheet magnetic with no guest, which is probably false and makes that method's values noisy. Each value under energies includes the change that rev-vdW-DF2 gave on a shifted 4×4 k-mesh. The periodic cell is neutral, with one guest, and the sheet free-standing, with no substrate, metal film or field. Energies are static, with no zero-point or thermal terms, and with collinear spin and no spin–orbit coupling.", "search": "The learned potential PET-MAD-S 1.6 proposed the structures: it dropped the atom on up to ten spots of each face (or of one, where they're alike) and put it at 16 random places in the sheet, all within 2.5 Å of the cell's middle, and relaxed 12 ways through, of which 3 had their minima relaxed in DFT. The minima and tops given here were then relaxed in rev-vdW-DF2, with every atom free and the cell fixed, the tops by a climbing elastic band. The atom was also dropped on any of the usual sites that those lacked in rev-vdW-DF2 itself. The path is the lowest over all those hops, which may be joined through copies by symmetry. Hops that looked far lower than the highest weren't climbed. No path was tried on which the atom stays behind in place of one of the sheet's, so a lower route may exist.", "lab_check": "The barriers are unchecked, as we found no measured one for a metal's passage through a known opening. Against related measurements, mostly on supported sheets or bulk crystals, r²SCAN+rVV10 missed two of our marks. Taking a top under the free atom's energy plus 0.3 eV as passable, it gave 4 of 5 reported outcomes (3 of them inferred with DFT's help), but not the only one that was blocked, Au at bilayer silica. For K on graphene it gave a binding 46% (0.46 eV) stronger, and a height just over 7% lower, than those on graphite, against marks of 25% and 7%. It met our marks on 6 bond lengths in graphene's holes (1.2% off on average; 4 are EXAFS fits of N-doped carbon powders) and on adatoms' sites and magnetism (5 of 6 right, but not Co's site).", "known_errors": "The search can miss a lower path or minimum. A second one, with other random starts and twice the effort, moved 5 of 58 random cases' barriers by over 0.1 eV: one down by 0.4 eV (53%), and four up by 8 to 14%. Another learned potential led DFT to a barrier over 0.1 eV lower in 2 of 27 (by 4 to 5%), and to such a deeper minimum in 1 of 28 (by 7% of its binding). Cells about twice as large moved 10 barriers by 0.05 eV on average (1.5% of their mean, but 45% of the smallest), and their binding energies by up to 7%, though the cases that depend most on the k-mesh weren't among them. In 4 cases VASP, on the same structures, differed by up to 0.02 eV in the barrier (at most 8%) and up to 0.13 eV in the binding energy (29% of that one).", "definitions": "A minimum counts if the guest has pulled none of the sheet's atoms from its place, or else only where no other was found. A landing is the lowest such one that an atom dropped from that side relaxed into, which can lie within the sheet, or at which the proposed paths stopped at over 2.1 Å from the middle on that side, if the way from there has the same top. A barrier is the path's top over that landing, so it leaves out the energy to get away again afterwards. The binding energy is the free atom's and the empty sheet's, less that of the deepest minimum that counts, which needn't lie on the path. A height is over the sheet's middle plane, as that lies about the atom. The solid metal is hcp Ti.", "empty_sheet": {"cell": "Ta16S32", "unstrained_lattice_constant_A": 3.325, "faces_are_alike": true, "widest_straight_channel_radius_to_the_nuclei_A": 1.92, "cell_moment_muB": {"rev-vdW-DF2": 0.0, "r²SCAN+rVV10": 0.02, "RPBE": 0.05}, "work_function_of_the_upper_face_eV": 6.12}, "free_atom_moment_muB": {"rev-vdW-DF2": 3.47, "r²SCAN+rVV10": 4.0, "RPBE": 3.67}, "energies": {"barrier_from_above_eV": {"rev-vdW-DF2": 3.58, "r²SCAN+rVV10": 3.84, "RPBE": 3.64}, "binding_energy_eV": {"rev-vdW-DF2": 6.58, "r²SCAN+rVV10": 5.79, "RPBE": 5.79}, "top_over_the_free_atom_eV": {"rev-vdW-DF2": -3.0, "r²SCAN+rVV10": -1.95, "RPBE": -2.15}, "deepest_minimum_over_the_solid_metal_eV": {"rev-vdW-DF2": -1.2}, "top_over_the_solid_metal_eV": {"rev-vdW-DF2": 2.38}}, "agreement": {"barrier_from_above": "The 3 functionals span 0.26 eV (7% of rev-vdW-DF2's value), and agree on the sign.", "binding_energy": "The 3 functionals span 0.79 eV (12% of rev-vdW-DF2's value), and agree on the sign.", "top_over_the_free_atom": "The 3 functionals span 1.05 eV (35% of rev-vdW-DF2's value), and agree on the sign."}, "rates": {"about": "log₁₀ of the passages a second of an atom at the upper landing, by Arrhenius's law with an assumed, and not calculated, attempt frequency of 10¹³ per second. It leaves out getting away on the far side, and the atom's leaving by easier ways.", "at_100_C": {"rev-vdW-DF2": -35.4, "r²SCAN+rVV10": -38.9, "RPBE": -36.2, "spread_in_decades": 3.5}, "at_400_C": {"rev-vdW-DF2": -13.8, "r²SCAN+rVV10": -15.7, "RPBE": -14.3, "spread_in_decades": 1.9}}, "landing_from_above": {"height_A": 2.26, "nearest_neighbours_A": {"S": [2.23, 2.23, 2.23], "Ta": [2.97, 2.97, 2.98]}, "guest_hirshfeld_moment_muB": 0.0, "guest_bader_charge_e": 1.35, "largest_move_of_a_sheet_atom_A": 0.22, "cell_moment_muB": {"rev-vdW-DF2": 0.0, "r²SCAN+rVV10": 1.46, "RPBE": 0.83}, "work_function_of_the_upper_face_eV": 5.29}, "top_of_the_path": {"height_A": 0.87, "nearest_neighbours_A": {"S": [2.24, 2.31, 2.4, 2.48], "Ta": [2.6, 2.81, 3.01, 3.37]}, "guest_hirshfeld_moment_muB": 0.0, "guest_bader_charge_e": 1.4, "sheet_bonds_opened": ["S–Ta from 2.48 to 3.44 Å", "S–Ta from 2.48 to 4.59 Å"], "largest_move_of_a_sheet_atom_A": 1.19, "cell_moment_muB": {"rev-vdW-DF2": 0.0, "r²SCAN+rVV10": 0.32, "RPBE": 0.0}, "work_function_of_the_upper_face_eV": 5.72, "energy_of_bending_the_sheet_alone_eV": 5.33}, "path": {"about": "From above to below, in rev-vdW-DF2, without the finer mesh. Energies count from the landing from above, and the images' include the smearing's entropy.", "steps": [{"minimum_eV": 0.0, "height_A": 2.26, "nearest_neighbours_A": {"S": [2.23, 2.23, 2.23], "Ta": [2.97, 2.97, 2.98]}}, {"hop": "climbed", "top_eV": 3.6, "images_height_A": [2.26, 2.07, 1.44, 0.87, 0.38, 0.06, -0.36, -0.64, -0.71], "images_eV": [0.01, 1.21, 1.68, 3.61, 3.52, 3.13, 2.91, 2.14, 1.72], "images_cell_moment_muB": [0, 0, 0, 0, 0, 0, 0, 0, 0]}, {"minimum_eV": 1.72, "height_A": -0.71, "nearest_neighbours_A": {"S": [2.27, 2.29, 2.35, 2.51, 2.62], "Ta": [2.83, 3.0, 3.05, 3.43]}}, {"hop": "not climbed, as it looked far lower than the highest"}, {"minimum_eV": 1.59, "height_A": -1.42, "nearest_neighbours_A": {"S": [2.21, 2.29, 2.51, 2.56, 2.73], "Ta": [2.73, 2.81, 3.32, 3.4]}}, {"hop": "not climbed, as it looked far lower than the highest"}, {"minimum_eV": 0.0, "height_A": -2.26, "nearest_neighbours_A": {"S": [2.23, 2.23, 2.23], "Ta": [2.97, 2.97, 2.98]}}], "higher_paths_tops_eV": [4.15]}, "structures": {"about": "Cartesian positions in Å, from rev-vdW-DF2, of the guest and of 24 of the sheet's atoms about its way.", "cell": [[13.302, 0.0, 0.0], [-6.651, 11.52, 0.0], [0.0, 0.0, 17.0]], "empty": ["Ta 0.00 1.92 0.00", "S 1.66 0.96 1.57", "S 1.66 0.96 -1.57", "S 0.00 3.84 1.57", "S 0.00 3.84 -1.57", "Ta 3.34 -3.84 0.00", "Ta 1.66 -0.96 0.00", "S 3.32 -1.92 1.56", "S 3.32 -1.92 -1.56", "Ta 3.31 1.92 0.00", "Ta -3.32 -3.83 0.00", "S -1.67 -4.80 1.57", "S -1.67 -4.80 -1.56", "S -3.33 -1.92 1.57", "S -3.33 -1.92 -1.57", "Ta -3.33 1.92 0.00", "S -1.66 0.96 1.57", "S -1.66 0.96 -1.57", "Ta -0.01 -3.83 0.00", "S 1.66 -4.80 1.55", "S 1.66 -4.80 -1.55", "Ta -1.67 -0.96 0.00", "S 0.00 -1.92 1.57", "S 0.00 -1.92 -1.57"], "landing_from_above": ["Ti 0.00 0.00 2.32", "Ta 0.00 1.95 0.07", "S 1.84 1.06 1.65", "S 1.64 0.95 -1.49", "S 0.00 3.87 1.60", "S 0.00 3.82 -1.54", "Ta 3.30 -3.83 0.00", "Ta 1.69 -0.97 0.07", "S 3.36 -1.94 1.60", "S 3.31 -1.91 -1.53", "Ta 3.38 1.95 -0.04", "Ta -3.30 -3.83 0.00", "S -1.67 -4.85 1.53", "S -1.68 -4.79 -1.60", "S -3.36 -1.94 1.60", "S -3.31 -1.91 -1.53", "Ta -3.38 1.95 -0.04", "S -1.84 1.06 1.64", "S -1.64 0.95 -1.48", "Ta 0.00 -3.91 -0.05", "S 1.66 -4.85 1.53", "S 1.68 -4.79 -1.60", "Ta -1.68 -0.97 0.07", "S 0.00 -2.13 1.64", "S 0.00 -1.89 -1.48"], "top_of_the_path": ["Ti -0.11 -0.60 0.93", "Ta -0.01 2.17 -0.23", "S 1.41 1.17 1.78", "S 1.52 0.53 -1.13", "S -0.10 3.85 1.47", "S -0.01 4.00 -1.73", "Ta 3.41 -3.95 0.24", "Ta 2.48 -0.88 0.85", "S 3.94 -2.27 2.04", "S 3.31 -1.93 -1.14", "Ta 3.18 2.03 0.05", "Ta -3.34 -3.86 -0.13", "S -1.75 -4.77 1.65", "S -1.54 -4.76 -1.46", "S -3.05 -1.78 1.12", "S -3.60 -2.12 -2.03", "Ta -3.51 2.01 -0.31", "S -1.78 0.99 1.06", "S -1.75 1.36 -2.10", "Ta 0.05 -3.91 0.35", "S 1.76 -4.99 1.75", "S 1.64 -4.67 -1.36", "Ta -2.16 -0.64 -0.99", "S 0.69 -2.24 2.24", "S -0.17 -1.91 -1.07"]}, "run_times": ["relaxation with rev-vdW-DF2 in our DFT code (3 atoms): 9 s on 8 vCPUs (AMD EPYC).", "starting structures, relaxed by the learned potential PET-MAD-S 1.6 (48 atoms): 29 s on 4 vCPUs (AMD EPYC).", "rev-vdW-DF2 relaxations in our DFT code, with searches for lower electronic states, 11 runs (48 to 49 atoms): 63 to 375 s each on 16 vCPUs (AMD EPYC).", "a search for resting places and paths, by the learned potential PET-MAD-S 1.6 (49 atoms): 474 s on 8 vCPUs (Intel Xeon).", "rev-vdW-DF2 climbing elastic band in our DFT code, with a search for lower electronic states at its top, 4 runs (49 atoms): 382 to 508 s each on 16 vCPUs (AMD EPYC).", "single points in our DFT code, with searches for lower electronic states, by rev-vdW-DF2, r²SCAN+rVV10, RPBE, 4 runs (1 to 49 atoms): 110 to 2,705 s each on 16 vCPUs (AMD EPYC, Intel Xeon).", "single points in our DFT code, with searches for lower electronic states, by rev-vdW-DF2 (48 atoms): 203 s on 16 vCPUs (AMD EPYC).", "rev-vdW-DF2 single points of the free atom in our DFT code, from 2 starts of its spin, with searches for lower electronic states (1 atoms): 129 s on 8 vCPUs (Intel Xeon).", "r²SCAN+rVV10 single points of the free atom in our DFT code, from 2 starts of its spin, with searches for lower electronic states (1 atoms): 223 s on 8 vCPUs (Intel Xeon).", "RPBE single points of the free atom in our DFT code, from 2 starts of its spin, with searches for lower electronic states (1 atoms): 143 s on 8 vCPUs (Intel Xeon).", "rev-vdW-DF2 relaxation of the solid metal in our DFT code (2 atoms): 12 s on 8 vCPUs (AMD EPYC)."]}